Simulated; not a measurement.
{"conductor": "Al3Ti (D022)", "space_group": "I4/mmm (139)", "shape": "a free-standing (101) film with both faces ending in Al that, as cut, lies 0.87 Å above the next layer, of Al", "atoms_in_the_bare_cut's_repeat": "Al10Ti3", "nominal_thickness_nm_at_r²SCAN's_lattice": 1.13, "series": ["The (101) films of Al3Ti (D022) with both faces ending in Al that, as cut, lies 0.87 Å above the next layer, of Al", "Conductors' bare films of about 1.15 nm in thickness"], "about": "The ballistic conductance counts the channels that are open along the current, with the atoms at rest. It's the most that this perfect periodic structure could pass, with ideal contacts, and isn't a resistivity: a real line conducts far less once it's longer than a mean free path, and roughness can scatter its surface's states most.", "method": "Plane-wave PAW DFT in VASP, in r²SCAN, PBEsol and RPBE, at 450 eV, with the datasets Al and Ti_pv, about 15 Å of vacuum and no dipole correction. The structure is r²SCAN's, and in PBEsol and RPBE it's scaled evenly to that method's own bulk volume, without being relaxed again. The self-consistent run, which gives the work function, has a Gaussian smearing of 0.06 eV, and k-points that span 60 Å or more. In its fixed potential we took the bands and their slopes at 848 k-points in r²SCAN, on a mesh that is 3 times as fine near the Fermi level. Our own script then continued each level linearly across its cell of that mesh, found the chemical potential at 300 K, and averaged the number of open channels over the electrons' energies. The bulk's values are calculated likewise, along the same direction. The nominal thickness is that of a layer that holds the conductor's atoms at the bulk's mean volume for an atom. The excess energy is at 0 K, over as much of the bulk crystal as its atoms make, with the rest as Al metal. That is a lower bound, as the conductor may form a richer compound before it can stand beside that element. 1 fΩ m² is 10⁻¹⁵ Ω m², and one quantum is 77.5 µS.", "structure_found_by": "It's a flat cut through the crystal. It keeps r²SCAN's bulk lattice along its plane, in the shortest repeat. PBEsol relaxed all its atoms, both as cut and from a shaken start with no symmetry. The shaken one ended no lower, to within 6 meV, so r²SCAN then relaxed the other. Longer repeats and other packings weren't searched, so it needn't be the lowest form, and a real film might reconstruct or break up. r²SCAN's relaxation has 0.1 eV of smearing, and k-points that span 40 Å or more. With those it also tried a start with parallel moments and one with mixed signs. No moment of 0.1 μB stayed that lowers the cell by 3 meV, so the final runs start with no spin.", "tests": "Our sums gave free electrons' exact conductance within 1% in one, two and three dimensions, but they can miscount at a node or a small gap, usually upwards, unless the mesh there is very fine. Several metals' bulk conductances are within about 1% of those that a second code, our DFT code, gave by another method, and CoSi's and CuAl2's within 3%. A finer mesh moved most tested bulks' by at most about 1%. In seven films, of Cu, Ru, Mo, NiAl, MoP, CoSi and NbAs, a cutoff of 600 eV, 5 Å more vacuum, denser k-points or a finer mesh for the bands moved r²SCAN's conductance by at most 1.1%, its excess energy by 0.4% and its work function by 0.03 eV (0.7%). ", "lab_check": "The conductance hasn't been checked against measurements. The work functions missed our check, on 24 clean faces of ten elements, in films of 1.5 nm or more, against Derry, Kern and Worth's recommended values (as arXiv:1902.07811 quotes them). On average r²SCAN's were 0.28 eV (5.9%) off, PBEsol's 0.20 eV (4.2%) and RPBE's 0.41 eV (8.7%), mostly too low, where our mark was 5%. Their changes between faces were 38 to 43% off, against a mark of 35%, though about 89% had the right sign.", "results": {"r²SCAN": {"ballistic_conductance_along": {"[010]": {"in_quanta_of_2e2_over_h_per_nm_of_width": 6.25, "per_area_of_the_cross_section_per_fOhm_m2": 0.427, "the_bulk's_per_fOhm_m2": 0.551, "over_the_bulk's": 0.774, "quanta_with_the_chemical_potential_shifted_by_eV": {"-0.2": 7.44, "-0.1": 7.25, "+0.1": 5.26, "+0.2": 4.82}, "conductivity_over_the_bulk's_if_all_states_had_one_lifetime": 0.631}, "[1-1-1]": {"in_quanta_of_2e2_over_h_per_nm_of_width": 5.39, "per_area_of_the_cross_section_per_fOhm_m2": 0.369, "the_bulk's_per_fOhm_m2": 0.516, "over_the_bulk's": 0.715, "quanta_with_the_chemical_potential_shifted_by_eV": {"-0.2": 7.12, "-0.1": 6.42, "+0.1": 4.56, "+0.2": 4.12}, "conductivity_over_the_bulk's_if_all_states_had_one_lifetime": 0.538}}, "density_of_states_at_the_chemical_potential_per_eV_and_atom_of_the_conductor": 0.367, "the_bulk's_density_of_states": 0.395, "work_function_eV": 4.07, "excess_energy_eV_per_atom": 0.284, "excess_energy_per_nominal_surface_J_m2": 1.65}, "PBEsol": {"lengths_scaled_by": 0.999, "ballistic_conductance_along": {"[010]": {"in_quanta_of_2e2_over_h_per_nm_of_width": 5.97, "per_area_of_the_cross_section_per_fOhm_m2": 0.408, "the_bulk's_per_fOhm_m2": 0.55, "over_the_bulk's": 0.743, "quanta_with_the_chemical_potential_shifted_by_eV": {"-0.2": 7.22, "-0.1": 7.1, "+0.1": 5.11, "+0.2": 4.74}, "conductivity_over_the_bulk's_if_all_states_had_one_lifetime": 0.598}, "[1-1-1]": {"in_quanta_of_2e2_over_h_per_nm_of_width": 5.35, "per_area_of_the_cross_section_per_fOhm_m2": 0.366, "the_bulk's_per_fOhm_m2": 0.514, "over_the_bulk's": 0.712, "quanta_with_the_chemical_potential_shifted_by_eV": {"-0.2": 7.23, "-0.1": 6.65, "+0.1": 4.43, "+0.2": 4.08}, "conductivity_over_the_bulk's_if_all_states_had_one_lifetime": 0.535}}, "density_of_states_at_the_chemical_potential_per_eV_and_atom_of_the_conductor": 0.401, "the_bulk's_density_of_states": 0.424, "work_function_eV": 4.06, "excess_energy_eV_per_atom": 0.292, "excess_energy_per_nominal_surface_J_m2": 1.7}, "RPBE": {"lengths_scaled_by": 1.0133, "ballistic_conductance_along": {"[010]": {"in_quanta_of_2e2_over_h_per_nm_of_width": 6.0, "per_area_of_the_cross_section_per_fOhm_m2": 0.405, "the_bulk's_per_fOhm_m2": 0.537, "over_the_bulk's": 0.754, "quanta_with_the_chemical_potential_shifted_by_eV": {"-0.2": 7.35, "-0.1": 7.18, "+0.1": 5.07, "+0.2": 4.71}, "conductivity_over_the_bulk's_if_all_states_had_one_lifetime": 0.61}, "[1-1-1]": {"in_quanta_of_2e2_over_h_per_nm_of_width": 5.3, "per_area_of_the_cross_section_per_fOhm_m2": 0.357, "the_bulk's_per_fOhm_m2": 0.503, "over_the_bulk's": 0.71, "quanta_with_the_chemical_potential_shifted_by_eV": {"-0.2": 7.2, "-0.1": 6.63, "+0.1": 4.35, "+0.2": 3.96}, "conductivity_over_the_bulk's_if_all_states_had_one_lifetime": 0.538}}, "density_of_states_at_the_chemical_potential_per_eV_and_atom_of_the_conductor": 0.406, "the_bulk's_density_of_states": 0.438, "work_function_eV": 3.98, "excess_energy_eV_per_atom": 0.251, "excess_energy_per_nominal_surface_J_m2": 1.42}}, "agreement_on_the_conductance_per_area": {"[010]": {"range_across_methods_as_percent_of_their_mean": 5, "it_is": "below the bulk's in every method"}, "[1-1-1]": {"range_across_methods_as_percent_of_their_mean": 3, "it_is": "below the bulk's in every method"}}, "inside_the_film": {"about": "In r²SCAN. The shares of the conductance along [010] weigh each state by its projections on the atoms' spheres, which favour d orbitals.", "layers": 13, "spacings_of_the_top_layers_in_the_bulk_and_here_A": [[0.872, 0.717], [0.872, 0.845], [0.872, 0.945]], "percent_of_the_conductance_by_layer_from_the_top": [["Al", 3.7], ["Al", 1.2], ["Ti", 27.7], ["Al", 1.7], ["Al", 1.3], ["Al", 1.3], ["Ti", 26.2], ["Al", 1.3], ["Al", 1.3], ["Al", 1.7], ["Ti", 27.7], ["Al", 1.2], ["Al", 3.7]]}, "structure_in_r²SCAN": {"repeat_A": [[3.8223, 0.0, 0.0], [1.9112, 4.6853, 0.0]], "currents'_directions": {"[010]": [1.0, 0.0, 0.0], "[1-1-1]": [0.378, 0.926, 0.0]}, "atoms_A": [["Al", 1.911, 4.298, 7.663], ["Al", 3.822, 5.956, 8.38], ["Ti", 1.911, 7.818, 9.225], ["Al", 1.911, 5.096, 10.17], ["Al", 3.822, 7.053, 11.001], ["Al", 3.822, 4.291, 11.875], ["Ti", 1.911, 6.244, 12.75], ["Al", 3.822, 8.198, 13.625], ["Al", 3.822, 5.436, 14.499], ["Al", 1.911, 7.393, 15.33], ["Ti", 1.911, 4.671, 16.275], ["Al", 3.822, 6.533, 17.12], ["Al", 0.0, 3.506, 17.837]]}, "run_times": ["r²SCAN relaxation of a bulk crystal, in VASP, 4 runs (1 to 4 atoms): 12 to 144 s each on 16 vCPUs (AMD EPYC).", "r²SCAN bands of a bulk crystal, in VASP (4 atoms): 1,360 s on 32 vCPUs (Intel Xeon).", "PBEsol relaxation of a bulk crystal, in VASP, 4 runs (1 to 4 atoms): 6 to 29 s each on 16 vCPUs (AMD EPYC, Intel Xeon).", "PBEsol bands of a bulk crystal, in VASP (4 atoms): 480 s on 32 vCPUs (AMD EPYC).", "RPBE relaxation of a bulk crystal, in VASP, 4 runs (1 to 4 atoms): 6 to 50 s each on 16 vCPUs (AMD EPYC).", "RPBE bands of a bulk crystal, in VASP (4 atoms): 1,020 s on 32 vCPUs (AMD EPYC).", "PBEsol relaxation of a film, in VASP, 2 runs (13 atoms): 254 to 749 s each on 16 vCPUs (AMD EPYC, Intel Xeon).", "r²SCAN relaxation of a film, in VASP (13 atoms): 961 s on 16 vCPUs (AMD EPYC).", "r²SCAN single point of a film, in VASP, 2 runs (13 atoms): 790 to 838 s each on 16 vCPUs (AMD EPYC).", "r²SCAN bands of a film, in VASP (13 atoms): 5,227 s on 16 vCPUs (Intel Xeon).", "r²SCAN single point of a bulk crystal, in VASP, 2 runs (1 to 4 atoms): 20 to 881 s each on 16 vCPUs (AMD EPYC).", "PBEsol bands of a film, in VASP (13 atoms): 2,235 s on 16 vCPUs (AMD EPYC).", "PBEsol single point of a bulk crystal, in VASP, 2 runs (1 to 4 atoms): 5 to 255 s each on 16 vCPUs (AMD EPYC).", "RPBE bands of a film, in VASP (13 atoms): 2,057 s on 16 vCPUs (AMD EPYC).", "RPBE single point of a bulk crystal, in VASP, 2 runs (1 to 4 atoms): 37 to 217 s each on 16 vCPUs (AMD EPYC)."]}